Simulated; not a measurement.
{"step": "Ti(CH3)(NH2)Cp2* → Ti(NH2)Cp2* + CH3*", "abbreviations": {"Cp": "cyclopentadienyl, C5H5"}, "face": "TiN(100)", "about": "Part of a network of reactions for the thermal atomic layer deposition of TiN on itself. The slab was cut from the crystal at rev-vdW-DF2's lattice (a = 4.230 Å), and is 6.4 Å thick, with its lowest 50% of atoms held and N and Ti outermost. In rev-vdW-DF2 it had the lowest surface energy of 6 endings with the film's own formula, of 6 low-index faces that aren't polar, each in its smallest cell. In rev-vdW-DF2's tests of this slab with Cl, CO and an adatom, a finer k-mesh than the energies' moved an energy of adsorption by up to 0.03 eV (1.4%), a wider cell (where the site was the same) by 0.010 eV (0.5%), and more held layers by 0.12 eV (6.2%), where the percentages are of those energies' mean size. Its low work function can bring the program's warning of density in the vacuum, but 7.5 Å more vacuum moved the energies of NH₃, NH₂ and Br by under 0.001 eV (0.1% of their binding). Vibrations are taken on a rigid slab, so by the reduced mass the stretch of a bond to one of its N, other than H's, can be a quarter or more too low.", "method": "Plane-wave PAW DFT in our DFT code. rev-vdW-DF2 made the structures and vibrations, from starts that learned potentials proposed, and r²SCAN+rVV10, optB88-vdW and RPBE are single points on those structures. optB88-vdW is close kin to rev-vdW-DF2, so their agreement shows little, and RPBE has no dispersion, so it binds large fragments too weakly. A star marks what is adsorbed. Each fragment is alone in its cell on a clean face, where a film that grows is crowded and rough. Energies are electronic, with no zero-point energy unless they say so. The slab is Ti60N60, with its lowest 60 atoms held, in a cell of 1.34 nm² by 27.5 Å, with a dipole correction. Its k-mesh is 2×2 shifted for structures and 2×2 shifted for energies, which are extrapolated from a Gaussian smearing of 0.2 eV. Each energy had a search for lower electronic states. rev-vdW-DF2's also tested for a magnet, and the other methods have spin only where it found one. Wavenumbers are with the slab held still, so by the reduced mass the stretch of a bond to one of its atoms is too low, by up to about half where that atom is much the lighter. Reactants and products are each at their lowest found, and apart, from runs that aren't among those timed here. Atoms count as bonded within 1.22 times the sum of their covalent radii plus 0.1 Å, and hollows of different stacking aren't told apart.", "search": "The learned potential PET-MAD began 18 scans and 40 guesses with the bonds half made, and refined the lowest, which it also tried at 24 other places. Another learned potential climbed from 32 copies of the lowest tops. DFT tried 1 of the lowest paths, and a lower one may exist. Moves between sites and conformers are taken to be faster than the step. One calculator jumped between all these structures, which is the likely cause of any warning on its trajectory's energy.", "known_errors": ["Against 15 barriers of small molecules on Ru, Rh, Ir and NiAl, derived from measurements (three are those of functionals that match molecular beams, one of them RPBE), the mean absolute error was 0.41 eV (46% of the mean size) in rev-vdW-DF2, 0.50 (55%) in r²SCAN+rVV10, 0.35 (39%) in optB88-vdW and 0.16 (18%) in RPBE. On average rev-vdW-DF2 put the 7 from the gas 0.56 eV (77%) too low, the 5 splittings on the surface 0.29 eV (31%) too low and the 3 recombinations 0.28 eV (22%) too high. In rev-vdW-DF2, 29 differences between them of over 0.2 eV (0.87 on average) were 58% off, and 86% had the right sign. So rev-vdW-DF2 missed our pass mark (0.2 eV and 25%, with differences under 50% off and 85% right in sign). RPBE met it. Trends between faces are barely tested. No measured case had a halogen, a precursor or a large ligand, or was on Mo or a silicide.", "In all 26 whole reactions that were checked against tabulated enthalpies (of metal halides, carbonyls and RuO₄), all four methods put the way from the gaseous precursor to the film too far uphill, by a mean 1.6 to 1.9 eV a molecule (47% to 57% of the mean size). Their spread doesn't show this error, and how it's shared among the steps is unknown.", "A random 162 steps were searched again on PET-MAD alone, about three times as hard and from another seed. In rev-vdW-DF2 its top was over 0.1 eV lower (about 14% of a typical barrier) in 24, and that much higher in 11. Only 10 of the lower ones were converged saddles that lead to the products, and those were at most 0.5 eV lower.", "As a test of the program alone, VASP made r²SCAN+rVV10 single points on the same structures for 1099 steps of smaller fragments without spin. Its barriers differed from our DFT code's by a mean 0.004 eV (0.6% of their mean size), and by at most 0.03."], "outcome": "On the lowest proposed path DFT couldn't converge this step's saddle, so the barrier is only an estimate, which may be too high or too low. The top is no stationary point: DFT relaxed it with its reacting coordinates held where PET-MAD's path was highest, and with springs on any other bond within the adsorbate that was about to part. ", "reaction_energy_eV": {"rev-vdW-DF2": -0.54, "r²SCAN+rVV10": -0.8, "optB88-vdW": -0.6, "RPBE": 0.29, "range": "1.09 eV, 196% of their mean size (0.26 eV without RPBE)", "signs": "differ, but only by RPBE's"}, "in_rev-vdW-DF2": {"apart": {"Ti(CH3)(NH2)Cp2*": "N to 1 Ti", "Ti(NH2)Cp2*": "Ti to 1 N and 4 Ti; C to 1 Ti; N to 1 Ti", "CH3*": "C to 1 Ti"}, "at_the_top": {"bonds_to_the_slab_Å": {"C2–Ti(s)": [2.52], "N26–Ti(s)": [2.25]}, "own_bonds_Å": {"Ti1–C2": 2.37, "Ti1–C6": 2.38, "Ti1–C8": 2.44, "C6–C8": 1.42, "Ti1–C10": 2.44, "C8–C10": 1.41, "Ti1–C12": 2.38, "C10–C12": 1.42, "Ti1–C14": 2.37, "C6–C14": 1.42, "C12–C14": 1.42, "Ti1–C16": 2.37, "Ti1–C18": 2.4, "C16–C18": 1.42, "Ti1–C20": 2.4, "C18–C20": 1.41, "Ti1–C22": 2.4, "C20–C22": 1.43, "Ti1–C24": 2.4, "C16–C24": 1.43, "C22–C24": 1.41, "Ti1–N26": 2.21}, "bader_charge_e": -0.4, "bader_charges_e": {"Ti1": 1.63, "C2": -0.52, "C6": -0.15, "C8": -0.13, "C10": -0.12, "C12": -0.16, "C14": -0.13, "C16": -0.16, "C18": -0.12, "C20": -0.14, "C22": -0.14, "C24": -0.11, "N26": -1.21}, "work_function_eV": {"clean": 3.18, "with_it": 2.84}, "d_band_centre_of_the_bonded_atoms_when_clean_eV": 0.79, "moment_of_the_cell_μB": 0.71, "largest_move_of_a_slab_atom_Å": 0.18, "wavenumbers_cm-1": "360i 36 51 58 63 75 80 84 140 189 195 232 241 244 250 268 288 294 327 340 371 393 429 517 590 593 597 599 692 753 756 771 777 778 792 794 817 829 830 832 833 842 880 881 887 905 1005 1011 1013 1017 1057 1059 1062 1067 1127 1128 1252 1257 1288 1358 1360 1364 1365 1375 1425 1430 1434 1439 1494 2969 3097 3099 3113 3129 3131 3137 3137 3142 3148 3156 3160 3183 3319 3401", "structure_Å": "Ti1 0.00 0.00 3.84; C2 1.14 1.51 2.43; H3 0.98 2.50 2.85; H4 0.35 1.01 1.86; H5 2.14 1.10 2.41; C6 -1.11 1.92 4.71; H7 -0.52 2.76 5.07; C8 -1.63 1.75 3.40; H9 -1.49 2.45 2.57; C10 -2.32 0.53 3.34; H11 -2.79 0.11 2.45; C12 -2.25 -0.08 4.62; H13 -2.69 -1.04 4.90; C14 -1.52 0.79 5.47; H15 -1.31 0.63 6.52; C16 2.07 -1.16 3.95; H17 2.60 -1.41 3.03; C18 1.11 -1.99 4.61; H19 0.77 -2.97 4.29; C20 0.66 -1.30 5.75; H21 -0.10 -1.65 6.45; C22 1.35 -0.06 5.83; H23 1.23 0.71 6.59; C24 2.23 0.02 4.73; H25 2.90 0.85 4.51; N26 -0.57 -1.43 2.25; H27 -1.44 -1.87 2.58; H28 0.12 -2.19 2.30; Ti(s) 1.37 2.08 -0.02; Ti(s) -0.80 -1.51 0.02"}}, "notes": ["Whatever has over nine atoms other than H is in a wider cell than the rest. Each energy is taken against its own cell's clean slab."], "run_times": ["a search for a fragment's poses with the learned potential PET-MAD (148 atoms): 1,044 s on 16 vCPUs (Intel Xeon).", "a search for a step's saddles with the learned potential PET-MAD (148 atoms): 2,934 s on 16 vCPUs (Intel Xeon).", "rev-vdW-DF2 search for a saddle and its ends in our DFT code, with the learned potential PET-MAD choosing the steps, 2 runs (148 atoms): 4,554 to 19,692 s each on 16 vCPUs (Intel Xeon).", "rev-vdW-DF2 relaxation of a slab in our DFT code (120 atoms): 53 s on 16 vCPUs (AMD EPYC).", "rev-vdW-DF2 single point on a slab in our DFT code, with a search for lower electronic states, 3 runs (120 to 148 atoms): 42 to 694 s each on 16 vCPUs (AMD EPYC).", "r²SCAN+rVV10 single point on a slab in our DFT code, with a search for lower electronic states, 2 runs (120 to 148 atoms): 413 to 592 s each on 16 vCPUs (Intel Xeon).", "optB88-vdW single point on a slab in our DFT code, with a search for lower electronic states, 2 runs (120 to 148 atoms): 58 to 474 s each on 16 vCPUs (AMD EPYC).", "RPBE single point on a slab in our DFT code, with a search for lower electronic states, 2 runs (120 to 148 atoms): 42 to 503 s each on 16 vCPUs (AMD EPYC, Intel Xeon).", "searches for saddles and their ends with a learned potential, and not DFT (148 atoms): 18 s on one shared H100.", "rev-vdW-DF2 force constants of an adsorbate by finite differences in our DFT code, 5 runs (148 atoms): 1,329 to 2,269 s each on 16 vCPUs (AMD EPYC)."]}